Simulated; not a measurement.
{"material": "amorphous Si₅₂La₂₅Zr₂₃ oxide", "nominal_atomic_percent": {"La": 8.7, "O": 65.22, "Si": 18.09, "Zr": 8.0}, "how_its_cells_were_made": "The learned potential PET-MAD-S 1.6 cooled 6 melts of about 100 atoms (starting temperature 4100 to 4300 K) at 90 to 94 K/ps, with its pressure corrected to DFT's, to 45% of their starting temperature, and then to 300 K in a few ps. VASP, in r²SCAN+rVV10 without spin, then relaxed each glass's atoms and volume at 0 K. Springs kept the hot anions from pairing. So fast a quench leaves more disorder than a real glass has, and the composition may really crystallise or unmix.", "cell": "Number 6 of 6. One cell's values scatter about the glass's.", "atoms_in_the_cell": {"La": 8, "O": 64, "Si": 18, "Zr": 8}, "structure": {"method": "A learned potential's quench, last relaxed in r²SCAN+rVV10 by our DFT code.", "cubic_cell_side_angstrom": 11.094, "positions_angstrom": {"La": [[3.6, 8.63, 0.71], [3.26, 0.86, 7.63], [6.33, 5.99, 10.98], [6.89, 2.31, 7.08], [2.58, 4.57, 11.09], [0.57, 0.71, 10.74], [0.4, 5.17, 4.06], [5.67, 5.79, 5.51]], "O": [[9.85, 7.29, 4.34], [5.14, 9.77, 7.67], [0.42, 8.26, 8.29], [9.84, 10.36, 10.14], [7.7, 0.17, 9.19], [10.79, 6.48, 2.12], [5.03, 2.22, 8.68], [4.26, 1.63, 3.83], [9.15, 11.05, 4.18], [7.09, 3.72, 5.04], [6.96, 1.48, 1.03], [4.18, 4.31, 3.53], [6.59, 0.05, 3.62], [7.72, 10.0, 0.86], [2.92, 9.44, 3.15], [5.37, 0.73, 6.26], [1.64, 10.21, 1.04], [4.15, 0.37, 1.26], [1.25, 1.01, 6.1], [1.47, 0.06, 8.75], [0.17, 9.26, 2.99], [7.04, 6.23, 3.84], [1.28, 7.52, 4.57], [10.52, 5.06, 8.63], [0.58, 7.11, 10.8], [1.55, 0.44, 3.44], [8.52, 3.78, 7.98], [5.46, 9.21, 2.04], [9.16, 5.68, 0.42], [8.4, 8.67, 8.47], [9.1, 4.67, 3.37], [3.9, 7.2, 6.64], [2.71, 8.27, 9.59], [10.74, 2.01, 4.04], [5.29, 4.14, 7.12], [0.22, 4.55, 0.09], [4.91, 2.97, 0.63], [4.47, 4.83, 9.6], [4.79, 9.59, 4.99], [10.84, 9.42, 5.55], [2.46, 9.66, 6.51], [7.27, 3.74, 10.78], [6.34, 7.21, 7.6], [7.95, 6.14, 9.36], [2.72, 2.01, 10.62], [2.13, 5.33, 2.37], [9.9, 0.8, 1.69], [9.76, 10.81, 7.58], [3.99, 6.84, 3.87], [7.83, 8.93, 3.32], [9.66, 2.22, 10.42], [2.81, 3.4, 8.05], [8.31, 2.21, 3.31], [4.22, 6.13, 1.29], [1.9, 5.99, 8.87], [7.39, 7.46, 1.37], [8.73, 6.33, 6.95], [2.01, 2.88, 4.38], [10.57, 4.44, 6.24], [5.23, 7.93, 10.26], [7.26, 9.95, 5.82], [1.99, 5.3, 5.84], [2.81, 2.66, 1.92], [6.79, 3.93, 2.24]], "Si": [[7.89, 7.16, 8.13], [3.36, 2.9, 3.45], [5.68, 10.25, 6.2], [7.04, 8.97, 1.84], [10.76, 6.02, 0.59], [7.76, 10.26, 4.29], [6.53, 2.98, 0.93], [8.89, 10.21, 8.78], [9.48, 4.93, 7.34], [1.49, 10.12, 2.64], [11.02, 8.4, 4.36], [3.64, 5.72, 2.78], [7.78, 3.71, 3.58], [1.09, 1.5, 4.59], [3.72, 1.84, 0.78], [1.3, 7.45, 9.34], [4.43, 3.71, 8.43], [9.55, 1.22, 3.21]], "Zr": [[4.55, 8.01, 8.36], [0.51, 10.04, 7.26], [8.4, 0.55, 0.04], [3.06, 8.28, 5.18], [4.7, 10.86, 3.22], [9.25, 4.13, 10.09], [8.62, 6.64, 2.87], [1.31, 4.68, 7.43]]}}, "density": {"method": "The volume that VASP's r²SCAN+rVV10 gave after the learned potential's quench.", "known_error": "It was 4% from the measured density (root mean square) in 45 oxide glasses and dense films.", "g_per_cm3": 4.1}, "thermal_conductivity": {"method": "Calculated by the harmonic theory of Allen and Feldman, in r²SCAN+rVV10 without spin, by our plane-wave PAW DFT code. That relaxed the cell's atoms again at its volume, to 0.003 eV/Å, and found its force constants by perturbation theory, at 500 eV and Γ. They were interpolated to 4×4×4 wavevectors, with the long-ranged forces of the Born charges. A mode's diffusivity sums its couplings to the others by the heat flux, and we gave that sum's delta function a Gaussian's standard deviation of 1.3 meV, which is four spacings of the lower half of the modes. The modes have Bose–Einstein statistics, and the structure is frozen at every temperature. Anharmonicity, the long free paths of sound waves, any electrons' heat and a film's interfaces are left out.", "known_error": "It usually reads low, and it failed its check on films. For about 55 bulk oxide glasses at room temperature, it gave a median 0.8 of the measured value, and 0.65 to 1.1 for eight in ten. About a quarter of those were measured as diffusivities, which we multiplied by our own heat capacities. For 19 oxide and nitride films the median was 0.8 too, but that range was 0.5 to 1.6, and it predicted the changes between one laboratory's films no better than assuming none. In–Zn and In–Ga–Zn oxides read 0.45 to 0.75, and no oxide of Hf or Zr could be checked. Other temperatures are nearly unchecked, and the cold values can be much lower still, as Si₃N₄'s was at 100 K.", "cautions": ["Some of these results are doubtful; see the notes after them."], "at_300_k_w_per_m_k": 0.65, "along_x_y_and_z_at_300_k_w_per_m_k": [0.689, 0.634, 0.626], "by_temperature_w_per_m_k": {"100 K": 0.357, "150 K": 0.471, "200 K": 0.55, "250 K": 0.607, "300 K": 0.65, "400 K": 0.708, "500 K": 0.743, "600 K": 0.766}, "notes_on_the_results": {"cautions": ["In this cell, some interpolated modes away from Γ are imaginary, and are left out."]}}, "dielectric_response": {"method": "Perturbation theory in r²SCAN+rVV10 by our DFT code, on a shifted 2×2×2 mesh, with the ions' part from the harmonic modes at Γ. One soft mode can dominate that part in a cell.", "known_error": "These weren't themselves checked against measurements. In 356 oxide cells both constants were a median 2% above those of a method in VASP, whose static constant erred by about 25% against measured oxides. That one was 1.6 to 1.8 times too high for five of nine films with much La or Zr, and only 0.4 to 0.6 of the four highest measured constants, those of Nb₂O₅, SrTa₂O₆, LaLuO₃ and a bismuth borate.", "electronic_dielectric_constant": 3.2, "static_dielectric_constant": 11.8, "mean_born_charges_e": {"La": 4.1, "O": -2.04, "Si": 3.34, "Zr": 4.73}}, "run_times": ["r²SCAN+rVV10 relaxation, perturbation theory with a field and Allen–Feldman sums in our DFT code (98 atoms): 504 s on 16 vCPUs (AMD EPYC)."]}